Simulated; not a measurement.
{"formula": "Cs3Rb3NiF8", "space_group": "R-3m", "property": "orbital make-up of the electronic states", "method": {"name": "r²SCAN+U (U = 2.4 eV on Ni), with Löwdin's projections of the states", "program": "our DFT code", "known_error": "In our tests on eleven compounds of Cr to Ni, VASP's U, which acts on other orbitals than our DFT code's, gave the d states 1 to 9 points more of the valence edge, in one made the lowest empty state another band's, and moved the d states' centre up by up to 0.4 eV and the anion's p down by up to 0.6 in the five where those were compared, while another choice of orbitals often changes a share by 10 to 60% of itself."}, "notes": ["Our DFT code projects the states on free atoms' orbitals, made orthogonal by Löwdin's method, and our own script averages over energy, so counts and shares are approximate.", "A shell's centre is the mean energy of the middle 80% of its filled states, over all its element's atoms, and its marks are the means around their 10% and 90% points. Its count includes its share of the bonds, so a formally empty shell has one too.", "What a shell has below the lowest energy that is counted, as in the 2s bands of N, O and F, is left out, so its count can be short.", "Energies are from the valence-band top, and states are counted down to −12 eV, or −17 for Cs 5p and Rb 4p. A shell may have gaps between its marks, so its centre is a mean and needn't be a level. Weight in a distant band can pull a mark far out, and the centre too.", "The U lowers the filled states of the shell that it acts on and raises the empty ones, so these figures depend on its size.", "The shares of the highest filled and the lowest empty state are means over any states that are degenerate with them. Those within 0.3 eV can differ, since a flatter band nearby can outweigh that state.", "The empty d shell of Cs isn't projected on, so the other atoms' shares take in part of that weight.", "These states are calculated without spin–orbit coupling, which would split Cs 5p and Rb 4p.", "The remaining notes are on the crystal's structure and ground state.", "In our tests on five chlorides and bromides, the gap in r²SCAN with a U was up to 1.5 eV too narrow. We have tested no fluoride, whose gap may be several eV too narrow.", "r²SCAN+U can choose the wrong magnetic order, or give one to a crystal that really has none."], "caution": "Some of these results are doubtful; see the notes after them.", "structure": {"cell": {"a": 7.861, "c": 19.955}, "sites": [["Cs", "9d", 0.5, 0, 0.5], ["Rb", "9e", 0.5, 0, 0], ["Ni", "3a", 0, 0, 0], ["F", "6c", 0, 0, 0.2568], ["F", "18h", 0.1254, 0.8746, 0.0589]], "relaxed_in": "r²SCAN+U (U = 2.4 eV on Ni)", "starting_structure": "a calculated one from the Alexandria database"}, "values": {"filled_shells": {"Cs 5p": {"electrons_per_atom": 5.9, "centre_eV": -6.48, "lower_mark_eV": -7.0, "upper_mark_eV": -5.5}, "Rb 4p": {"electrons_per_atom": 6.0, "centre_eV": -8.72, "lower_mark_eV": -8.9, "upper_mark_eV": -8.5}, "Ni 3d": {"electrons_per_atom": 8.1, "centre_eV": -1.42, "lower_mark_eV": -3.9, "upper_mark_eV": -0.1}, "F 2p": {"electrons_per_atom": 5.8, "centre_eV": -1.83, "lower_mark_eV": -3.0, "upper_mark_eV": -1.0}}, "shares_within_0.3_eV_of_the_valence_band_top_percent": {"Ni 3d": 59, "F 2p": 40, "the rest": 2}, "shares_within_0.3_eV_of_the_conduction_band_bottom_percent": {"F 2p": 1, "the rest": 99}, "shares_of_the_highest_filled_state_percent": {"Ni 3d": 70, "F 2p": 29, "the rest": 1}, "shares_of_the_lowest_empty_state_percent": {"the rest": 100}, "other_spins_edge_below_the_valence_band_top_eV": 0.22, "other_spins_edge_above_the_conduction_band_bottom_eV": 0.03, "top_and_bottom_have_opposite_spins": true}, "ground_state": {"method": "r²SCAN+U", "program": "our DFT code", "energy_above_hull_meV_per_atom": 59, "magnetic_order": "ferromagnetic", "kind_of_order_is_decided_in_this_method": false}, "notes_on_the_results": {"notes": ["The highest energy at which Cs 5p holds most of the states is −5.90 eV, and the next band begins 1.75 eV above that. The highest energy at which Rb 4p holds most of the states is −8.45 eV, and the next band begins 1.10 eV above that.", "The rest of the states lies in shells that aren't named, such as most elements' outer s, or in no orbital, as between the atoms. At the conduction-band bottom it is so large that the named shells are a poor description. Most metals' empty p shells aren't projected on, so their neighbours' counts and shares take in part of that weight.", "The remaining notes are on the crystal's structure and ground state.", "The magnetic order is undecided, since the lowest states are too close to rank with confidence. The spins lie 7.9 Å or more apart and hardly couple, so they would be paramagnetic at all but the lowest temperatures."]}, "run_times": {"this_property": ["Our DFT code, r²SCAN+U single point with density of states (15 atoms, 4×4×4 k-mesh, 9×9×9 k-mesh for the density of states, spin-polarised): 51 s on 16 vCPUs (Intel Xeon)."]}}